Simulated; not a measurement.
{"material": "amorphous SiO₂/largely crystalline HfO₂ with an oxide layer of 75% Ti and 25% Mo", "family": "dipole layers between amorphous silica and largely crystalline hafnia", "design": {"dopant": "Ti", "codopant": "Mo", "share": 25}, "added_cations_1e14_per_cm2": {"Mo": 1.81, "Ti": 5.44}, "method": "Learned potentials made this structure. NEP89 quenched the two films, and PET-MAD relaxed them, and then, with every mass set to 25 u, melted the middle of the stack at 5000 K, held it at 3200 K for 4.5 ps, cooled it to 1400 K in 9 ps and then to 100 K, and relaxed it. r²SCAN at 500 eV (PAW, Γ point, dipole correction) then relaxed it for up to 12 steps, towards 0.12 eV/Å. Atoms tagged 0 stayed where the potentials put them, and those tagged 2 moved as one body. The undoped stacks' and crystalline oxides' values were calculated beforehand in the DFT code, with the same PAW files. A threshold shift is the vacuum step of a blank, which is the same stack with a layer of HfO₂, less this stack's.", "check_against_measurements": "This method missed its check: for six elements, differences between mean shifts were 0.32 V off, where 0.25 was allowed and predicting no change gives 0.44. That supports a large change's direction, and not its size. The other quantities are unchecked. No measured shift was compared for Mo. Measured with Ti alone, in other stacks: about +0.25 V for 1 nm of its oxide (Maeng et al., Applied Physics Letters 96, 082905, 2010).", "limits": "There is no silicon channel, gate metal or fixed charge, and the layer was put at the interface by hand. The potentials have no explicit long-range electrostatics. PET-MAD's energies favour large dipoles more than r²SCAN's do, so it probably exaggerates differences between layers. The slab's free faces can set its gap. The melt's height is fixed by an assumed volume for each oxide, which the added thickness mostly repeats.", "note": "This is one small glass. Its step scatters from glass to glass by 0.6 to 1.2 V, depending on the layer, so only the mean of many is a prediction. A state's shares are as the DFT code divides it among the atoms, and another division would give other shares.", "zero_of_the_shifts": "The blank only adds HfO₂ to HfO₂, which should shift nothing, yet its vacuum step lies 0.26 ± 0.05 V from that of the stack with no layer, for an unknown cause. So the zero of these shifts is unsure by about that much, and those from the blank were mostly more negative than the measured ones. This layer's mean shift is negative from the blank and positive from the stack with no layer, so the calculation doesn't show which way it moves a threshold.", "threshold_shift_of_all_cells_V": {"mean": -0.128, "standard_error": 0.061, "cells": 125, "mean_from_the_stack_with_no_layer": 0.131}, "r2SCAN": {"vacuum_step_hafnia_less_silica_eV": -1.211, "slab_gap_eV": 2.62, "highest_filled_state_shares": {"Si": 0.0, "O": 0.95, "Hf": 0.04, "Ti": 0.0, "Mo": 0.0}, "lowest_empty_state_shares": {"Si": 0.02, "O": 0.35, "Hf": 0.0, "Ti": 0.08, "Mo": 0.55}, "threshold_shift_V": 0.59, "largest_force_left_eV_per_angstrom": 0.458, "dopants": {"Mo": {"effective_coordination_number": 3.68, "oxygen_bond_angstrom": 1.788, "share_of_its_oxygens_on_Si": 0.38, "share_of_its_oxygens_on_Hf": 0.12}, "Ti": {"effective_coordination_number": 4.15, "oxygen_bond_angstrom": 1.871, "share_of_its_oxygens_on_Si": 0.45, "share_of_its_oxygens_on_Hf": 0.32}}, "Si_O_Si_bridges": 41, "oxygens_on_one_Si": 14, "O_O_bonds": 0}, "structure_from_the_learned_potentials": {"cell_angstrom": [10.5, 10.5, 30.0], "elements": "Si O O Si Si O O O O Si O O O Si O Si O Si O O O O Si O Si Si Si Si O O Si O O O Si Si Si Si O O O O Si O O O Si O O O O O O O O Si O O O O O O O O O Si O Si O Si O Si O O O Hf O O Hf O Hf Hf Hf O O Hf Hf O Hf O O O Hf O Hf O O O O O Hf Hf O O Hf O Hf O O O O O O Hf Hf O O Hf O O O O O Hf O Hf O O O Hf O Hf O O O Hf Hf O O Hf O O O O Ti O O O Ti O Ti O O O Ti O O Mo Ti O Ti O O O O O O O O Mo", "tags": "01111010111010101101110001110011001101001000010100111111110111100010000121221121212121122221121111212221221111211112212212112222221221121211212111111111111111111111111111", "positions_angstrom": [[6.169, 8.598, 8.796], [10.459, 9.761, 12.547], [9.594, 3.194, 9.982], [9.354, 9.906, 11.355], [8.153, 4.461, 13.824], [3.147, 6.063, 7.037], [2.834, 5.43, 11.278], [7.966, 6.501, 6.293], [5.549, 8.144, 10.227], [7.115, 9.409, 13.357], [8.183, 9.282, 14.572], [3.481, 0.656, 8.456], [0.602, 4.999, 14.165], [1.668, 5.991, 7.727], [6.53, 7.96, 12.843], [1.436, 3.488, 6.428], [5.708, 9.877, 17.243], [0.427, 1.215, 17.016], [7.749, 8.847, 8.987], [1.488, 2.537, 14.412], [5.122, 1.196, 10.459], [1.437, 7.564, 11.877], [9.06, 3.06, 6.773], [9.16, 4.525, 7.418], [2.323, 1.757, 8.644], [9.871, 4.113, 11.289], [4.203, 4.991, 12.005], [1.573, 6.308, 10.804], [2.502, 4.258, 5.415], [5.231, 5.897, 5.637], [8.629, 7.718, 9.73], [8.579, 4.549, 12.232], [0.892, 1.212, 9.166], [1.892, 6.64, 9.207], [6.273, 7.245, 11.39], [0.289, 3.443, 13.844], [6.396, 6.218, 6.781], [0.938, 8.563, 13.065], [6.425, 4.864, 7.718], [9.197, 1.808, 7.807], [7.279, 8.77, 19.169], [5.918, 7.503, 7.636], [6.14, 3.351, 7.141], [2.119, 2.193, 7.092], [5.834, 2.175, 8.21], [2.884, 2.544, 9.992], [3.899, 4.96, 6.064], [6.588, 4.237, 14.144], [10.445, 3.09, 5.833], [4.702, 3.563, 6.392], [4.071, 5.182, 13.586], [2.115, 9.486, 13.727], [0.19, 5.454, 10.868], [0.301, 3.183, 12.252], [5.449, 5.877, 11.511], [3.936, 2.045, 11.175], [4.501, 3.421, 11.773], [9.269, 0.655, 10.346], [7.493, 2.953, 6.258], [1.837, 2.048, 16.825], [7.733, 6.877, 10.775], [9.74, 8.561, 10.518], [9.206, 3.254, 14.378], [9.209, 6.753, 8.625], [0.376, 6.528, 6.806], [5.028, 0.92, 8.875], [7.899, 9.959, 12.05], [9.854, 1.72, 9.289], [5.696, 10.062, 8.375], [9.309, 6.097, 7.176], [1.32, 4.409, 7.788], [2.707, 2.415, 15.484], [7.359, 10.165, 22.768], [7.525, 6.031, 18.7], [2.105, 2.43, 24.533], [5.61, 3.801, 23.058], [9.005, 4.603, 17.068], [9.08, 6.237, 20.761], [3.861, 6.385, 24.161], [0.383, 8.899, 19.08], [2.109, 3.8, 23.06], [5.576, 10.164, 19.376], [9.108, 9.051, 23.06], [7.286, 0.754, 18.994], [5.612, 5.239, 24.584], [7.352, 2.13, 20.466], [0.368, 7.422, 20.435], [7.358, 7.639, 22.576], [0.361, 6.386, 24.161], [0.356, 7.638, 22.576], [9.109, 7.681, 24.534], [2.178, 8.718, 20.929], [2.134, 10.074, 19.405], [5.611, 10.49, 24.583], [1.884, 4.983, 18.536], [2.112, 3.499, 20.948], [7.499, 3.346, 18.72], [9.21, 1.038, 20.573], [2.106, 7.68, 24.536], [9.515, 2.049, 16.953], [2.108, 9.05, 23.062], [7.361, 6.386, 24.16], [3.854, 7.638, 22.577], [5.59, 1.094, 20.825], [0.359, 1.137, 24.158], [0.359, 10.164, 22.77], [0.419, 2.237, 20.473], [5.495, 8.79, 20.927], [0.522, 0.831, 18.625], [2.277, 6.29, 20.073], [0.355, 2.388, 22.574], [3.787, 8.848, 18.823], [6.998, 1.629, 15.864], [9.179, 4.83, 19.262], [7.37, 7.33, 20.498], [9.109, 10.489, 24.584], [3.852, 2.388, 22.575], [5.621, 4.868, 18.875], [0.361, 4.915, 22.771], [2.11, 10.488, 24.584], [4.845, 1.833, 17.142], [5.606, 2.431, 24.529], [5.631, 6.197, 20.522], [3.953, 7.413, 20.301], [2.112, 5.238, 24.585], [3.86, 1.137, 24.159], [9.106, 2.431, 24.53], [3.859, 4.914, 22.77], [5.607, 7.681, 24.532], [9.109, 3.802, 23.058], [9.09, 3.543, 20.881], [7.36, 1.138, 24.157], [3.858, 10.164, 22.77], [9.124, 8.74, 20.931], [0.435, 3.615, 18.935], [5.608, 9.052, 23.06], [3.826, 2.384, 20.426], [7.355, 2.39, 22.573], [5.667, 3.574, 20.663], [8.976, 9.974, 19.247], [9.11, 5.24, 24.584], [0.161, 6.121, 18.887], [7.36, 4.917, 22.768], [1.98, 0.98, 20.794], [4.958, 4.828, 15.106], [4.21, 8.836, 12.431], [6.595, 7.482, 16.515], [4.544, 6.553, 18.301], [7.828, 6.176, 16.632], [3.476, 1.004, 12.365], [8.012, 3.036, 16.91], [4.393, 6.51, 15.706], [5.9, 10.44, 13.818], [3.637, 3.715, 15.738], [9.487, 9.142, 15.85], [8.762, 9.805, 17.243], [6.34, 4.683, 16.754], [5.435, 0.707, 16.039], [0.156, 6.197, 15.458], [0.405, 10.44, 16.018], [4.841, 7.821, 16.775], [1.412, 5.705, 16.68], [4.291, 9.33, 15.349], [0.358, 7.803, 14.417], [3.786, 0.821, 19.111], [3.757, 1.245, 14.977], [8.56, 5.75, 14.796], [3.749, 3.95, 18.887], [9.412, 7.293, 16.552], [3.855, 10.022, 13.548]]}, "structure_after_r2SCAN": {"cell_angstrom": [10.5, 10.5, 30.0], "elements": "Si O O Si Si O O O O Si O O O Si O Si O Si O O O O Si O Si Si Si Si O O Si O O O Si Si Si Si O O O O Si O O O Si O O O O O O O O Si O O O O O O O O O Si O Si O Si O Si O O O Hf O O Hf O Hf Hf Hf O O Hf Hf O Hf O O O Hf O Hf O O O O O Hf Hf O O Hf O Hf O O O O O O Hf Hf O O Hf O O O O O Hf O Hf O O O Hf O Hf O O O Hf Hf O O Hf O O O O Ti O O O Ti O Ti O O O Ti O O Mo Ti O Ti O O O O O O O O Mo", "tags": "01111010111010101101110001110011001101001000010100111111110111100010000121221121212121122221121111212221221111211112212212112222221221121211212111111111111111111111111111", "positions_angstrom": [[6.169, 8.598, 8.796], [10.431, 9.73, 12.53], [9.636, 3.199, 9.959], [9.358, 9.893, 11.318], [8.045, 4.478, 13.676], [3.147, 6.063, 7.037], [2.839, 5.413, 11.239], [7.966, 6.501, 6.293], [5.562, 8.109, 10.206], [7.148, 9.334, 13.298], [8.267, 9.163, 14.438], [3.481, 0.656, 8.456], [0.659, 5.09, 14.195], [1.668, 5.991, 7.727], [6.48, 7.91, 12.832], [1.436, 3.488, 6.428], [5.968, 10.158, 16.766], [0.808, 1.062, 16.667], [7.749, 8.847, 8.987], [1.602, 2.612, 14.377], [5.103, 1.203, 10.456], [1.467, 7.577, 11.804], [9.06, 3.06, 6.773], [9.16, 4.525, 7.418], [2.323, 1.757, 8.644], [9.879, 4.126, 11.256], [4.228, 5.006, 11.942], [1.581, 6.299, 10.782], [2.502, 4.258, 5.415], [5.231, 5.897, 5.637], [8.655, 7.737, 9.717], [8.532, 4.507, 12.118], [0.892, 1.212, 9.166], [1.892, 6.64, 9.207], [6.295, 7.218, 11.358], [0.385, 3.552, 13.845], [6.396, 6.218, 6.781], [0.956, 8.542, 13.004], [6.425, 4.864, 7.718], [9.197, 1.808, 7.807], [7.66, 8.839, 18.774], [5.918, 7.503, 7.636], [6.14, 3.351, 7.141], [2.119, 2.193, 7.092], [5.834, 2.175, 8.21], [2.892, 2.587, 9.948], [3.899, 4.96, 6.064], [6.53, 3.999, 13.985], [10.445, 3.09, 5.833], [4.702, 3.563, 6.392], [4.119, 5.308, 13.502], [2.155, 9.526, 13.513], [0.182, 5.475, 10.859], [0.317, 3.253, 12.265], [5.503, 5.829, 11.402], [3.918, 2.077, 11.147], [4.509, 3.435, 11.746], [9.262, 0.678, 10.359], [7.493, 2.953, 6.258], [2.296, 1.723, 16.604], [7.791, 6.916, 10.802], [9.795, 8.594, 10.437], [9.243, 3.428, 14.345], [9.209, 6.753, 8.625], [0.376, 6.528, 6.806], [5.028, 0.92, 8.875], [7.875, 9.878, 11.955], [9.854, 1.72, 9.289], [5.696, 10.062, 8.375], [9.309, 6.097, 7.176], [1.32, 4.409, 7.788], [2.943, 2.388, 15.293], [7.728, 10.294, 22.38], [7.791, 6.025, 18.413], [2.474, 2.558, 24.146], [5.978, 3.93, 22.671], [9.499, 4.867, 16.635], [9.418, 6.353, 20.379], [4.23, 6.513, 23.774], [0.764, 8.934, 18.688], [2.478, 3.928, 22.673], [5.997, 10.237, 18.968], [9.477, 9.18, 22.673], [7.666, 0.825, 18.653], [5.98, 5.368, 24.197], [7.753, 2.257, 20.06], [0.684, 7.518, 20.097], [7.726, 7.768, 22.189], [0.73, 6.515, 23.774], [0.725, 7.767, 22.189], [9.478, 7.81, 24.146], [2.593, 8.917, 20.525], [2.504, 10.143, 18.951], [5.98, 10.618, 24.196], [2.409, 5.076, 18.537], [2.46, 3.656, 20.539], [8.164, 3.319, 18.219], [9.57, 1.152, 20.238], [2.475, 7.808, 24.148], [10.139, 2.155, 16.436], [2.477, 9.179, 22.675], [7.73, 6.515, 23.773], [4.222, 7.767, 22.19], [5.97, 1.19, 20.42], [0.728, 1.266, 23.771], [0.728, 10.293, 22.383], [0.765, 2.357, 20.078], [5.817, 8.903, 20.525], [0.759, 0.831, 18.3], [2.522, 6.39, 20.112], [0.724, 2.516, 22.187], [4.132, 8.786, 18.311], [7.597, 1.736, 15.535], [9.558, 4.938, 18.873], [7.7, 7.42, 20.111], [9.478, 10.618, 24.197], [4.221, 2.516, 22.187], [5.827, 4.961, 18.583], [0.73, 5.044, 22.384], [2.478, 10.617, 24.197], [5.436, 2.238, 16.81], [5.975, 2.56, 24.142], [5.934, 6.341, 20.162], [4.235, 7.502, 20.002], [2.481, 5.367, 24.198], [4.228, 1.266, 23.772], [9.475, 2.56, 24.142], [4.228, 5.043, 22.383], [5.976, 7.809, 24.145], [9.478, 3.93, 22.671], [9.454, 3.672, 20.51], [7.729, 1.266, 23.77], [4.227, 10.292, 22.383], [9.48, 8.856, 20.567], [0.794, 3.681, 18.566], [5.977, 9.18, 22.672], [4.191, 2.33, 20.046], [7.723, 2.519, 22.186], [6.12, 3.687, 20.252], [9.369, 10.087, 18.907], [9.479, 5.368, 24.197], [0.595, 6.183, 18.602], [7.729, 5.045, 22.381], [2.383, 1.124, 20.296], [5.043, 4.844, 14.98], [4.352, 9.058, 12.24], [6.575, 7.63, 16.443], [4.3, 6.261, 18.236], [7.83, 6.34, 16.346], [3.398, 1.101, 12.338], [8.682, 3.114, 16.439], [4.452, 6.454, 15.662], [6.006, 10.419, 13.82], [3.732, 3.735, 15.607], [9.695, 9.101, 15.588], [9.096, 10.026, 16.918], [6.477, 4.894, 16.544], [5.946, 1.073, 15.709], [0.416, 6.144, 15.666], [0.756, 10.282, 15.711], [4.776, 7.986, 16.452], [1.84, 5.736, 16.569], [4.154, 9.084, 15.114], [0.469, 7.802, 14.366], [4.212, 0.791, 18.685], [4.104, 1.313, 14.782], [8.173, 5.867, 14.538], [4.108, 3.772, 18.592], [9.518, 7.381, 16.401], [3.865, 10.067, 13.462]]}, "run_times": ["melt and quench of 2 cells with the learned potential PET-MAD, 64 runs (170 atoms): 2,052 to 5,872 s each on 4 vCPUs (AMD EPYC, Intel Xeon).", "r²SCAN relaxation, 127 runs (170 atoms): 117 to 719 s each on 16 vCPUs (AMD EPYC, Intel Xeon).", "HSE06 single point, 4 runs (170 atoms): 478 to 1,026 s each on 16 vCPUs (AMD EPYC, Intel Xeon)."]}